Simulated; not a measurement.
{"material": "amorphous TiO₂", "defect": "Mn in place of Ti", "method": "These results are calculated by density functional theory, in the hybrid HSE06 unless a key names another functional. The film is modelled by 6 periodic cells, with no surface, which were chosen from 8 for a low energy and a wide gap. First the learned potential PET-MAD-S 1.6 quenched them from the melt at about 50 K/ps, with springs to keep hot anions from pairing. r²SCAN then aged each by keeping whichever of over 100 local disturbances lowered it, and r²SCAN+rVV10 relaxed it to zero stress. Plain r²SCAN then relaxed its atoms once more. Each site is a random Ti atom of a cell. The film only relaxes about the defect, and isn't melted or annealed with it, so an impurity that was there during growth may be bonded otherwise. Our plane-wave PAW DFT code relaxed each charge at fixed volume and spin, first in r²SCAN (500 eV) from distorted starts and from the neighbouring charges' structures, and then in HSE06 (450 eV) from the best of those, and at some sites also from the bond that two holes make in the cell with nothing added, at Γ. Spin–orbit coupling and zero-point motion are left out. Charged cells have Kumagai and Oba's correction, and vertical levels that of Gake et al., both in our own code, with the film's dielectric constants from perturbation theory in r²SCAN, at Γ in one to three of its cells. A carrier that is trapped away from the defect gets a point charge of its own, even in a neutral cell. Where such a neutral has one pair and no spin, the defect's point charge is shifted by the dipole of the ions' moves. With a distant carrier the correction is rough, and can be off by more than the error stated below.", "known_error": "In our tests, mostly on vacancies, H and main-group guests in oxides and nitrides, a site's thermodynamic level in HSE06 moved by 0.05 eV in VASP at the same structures (root mean square), by 0.2 in a cell four times as large, and by 0.2 with 60% more starts, which moved a mean of six sites by 0.1. Most hardly moved, and a few by 1 eV or more. Those starts moved HSE06's vertical levels by 0.4 eV, and formation energies in both HSE06 and r²SCAN by 0.2, apart from two sites in Si₃N₄. Where we compared them, HSE06's gaps of such cells lay from about 1.5 eV under measured ones (SiO₂ and AlN) to about 1 over (Nb₂O₅), so whether a level near an edge is in a real film's gap isn't settled.", "check_against_measurements": "In HSE06, eleven vertical levels in amorphous oxides were 0.9 eV from measured absorption, photoemission and detrapping energies (root mean square), which misses our bar of 0.6, though an absorption also has the attraction that these leave out. The error in a change was 1.2 eV, against 2.1 for predicting none. HSE06's thermodynamic levels in two silicate glasses failed against redox potentials in melts: under 80% of pairs were in order, and changes were worse than predicting none. A melt compensates each charge and these cells don't, and the errors follow the defect's charge, by about 1 eV for each unit.", "definitions": "A level is the Fermi level at which two relaxed charges are equal in energy, whatever barrier lies between them. A vertical level keeps the atoms of its first charge, and has no attraction between electron and hole. Each method's edges are its own highest filled and lowest empty levels of the same cell with nothing added. They can be tail states, and they and the film's own traps can lie on the miscoordinated atoms that a fast quench leaves. U is the level at which a charge gains an electron less that at which it loses one. It is given only at sites where every carrier is on or beside the defect, and the spin on the Mn changes in both steps with no bond between anions made or broken, so its mean needn't be the difference of the mean levels. A carrier counts as spread if under about half of it lies in a sphere of 15 atoms' volume. So small a cell can't hold a shallow, hydrogen-like state. A state with no unpaired electron is spin-restricted. Each method has its own state of each charge, which is the lowest that it found before any correction, except that one with a spread carrier has to be 0.7 eV lower to count, and one with a carrier trapped elsewhere 0.5 eV. Charges that weren't tried can be lower, as the film itself can trap further carriers. A bond is any contact within 0.45 Å of the covalent radii's sum that no third atom bridges at over 80°. But two cations, or two anions, that have two N or O neighbours in common count as bonded only if they share a filled orbital near the gap. Formation energies have the Fermi level at the method's own valence edge, and exchange atoms with δ-Mn and ω-Ti. They leave out what the glass itself gained, where undoing the defect shows a gain. If the Mn held all the change, its formal valence would be the charge plus 4.", "charges_tried": ["+1", "0", "−1", "−2"], "sites": 6, "levels": [{"charges": "+1/0", "above_valence_edge_in_hse06_ev": null, "below_conduction_edge_in_hse06_ev": null, "above_valence_edge_by_site_in_hse06_ev": [1.87, 1.66, 1.11, null, 1.57, null], "above_valence_edge_where_all_carriers_are_on_or_beside_the_defect_in_hse06_ev": null, "above_valence_edge_in_r2scan_ev": null, "notes_on_hse06": ["At 2 of the 6 sites a carrier lies mainly on the film's atoms beyond the defect's first neighbours at charge +1, in a trap that the film has anyway or that the defect made.", "At 2 of the 6 sites there is no value, as at charge +1 two holes may do better in the bond that they make in the cell with nothing added, which the search didn't settle.", "At 1 of the 6 sites the spin changes on the atoms beside the Mn, and hardly on the Mn itself."]}, {"charges": "0/−1", "above_valence_edge_in_hse06_ev": {"mean": 2.01, "standard_deviation": 0.23, "sites": 6}, "below_conduction_edge_in_hse06_ev": {"mean": 2.24, "standard_deviation": 0.25, "sites": 6}, "above_valence_edge_by_site_in_hse06_ev": [1.67, 2.06, 2.07, 2.02, 1.88, 2.35], "above_valence_edge_in_r2scan_ev": {"mean": 1.86, "standard_deviation": 0.21, "sites": 6}}, {"charges": "−1/−2", "above_valence_edge_in_hse06_ev": {"mean": 2.97, "standard_deviation": 0.4, "sites": 6}, "below_conduction_edge_in_hse06_ev": {"mean": 1.27, "standard_deviation": 0.41, "sites": 6}, "above_valence_edge_by_site_in_hse06_ev": [2.34, 2.76, 3.47, 3.26, 3.0, 3.03], "above_valence_edge_in_r2scan_ev": {"mean": 2.5, "standard_deviation": 0.36, "sites": 6}}, {"charges": "+1/−1", "above_valence_edge_in_hse06_ev": null, "below_conduction_edge_in_hse06_ev": null, "above_valence_edge_by_site_in_hse06_ev": [1.77, 1.86, 1.59, null, 1.72, null], "above_valence_edge_where_all_carriers_are_on_or_beside_the_defect_in_hse06_ev": null, "above_valence_edge_in_r2scan_ev": null, "notes_on_hse06": ["At 2 of the 6 sites a carrier lies mainly on the film's atoms beyond the defect's first neighbours at charge +1, in a trap that the film has anyway or that the defect made.", "At 2 of the 6 sites there is no value, as at charge +1 two holes may do better in the bond that they make in the cell with nothing added, which the search didn't settle."]}], "vertical_levels": [{"from_charge": "+1", "to_charge": "0", "above_valence_edge_in_hse06_ev": null, "below_conduction_edge_in_hse06_ev": null, "above_valence_edge_by_site_in_hse06_ev": [3.2, null, 2.29, null, null, null], "notes_on_hse06": ["At 4 of the 6 sites there is no value, as a carrier lay away from the defect, the orbital nearest the gap wasn't the defect's, the changed state wasn't found on it, a calculation failed, or a relaxed state is in doubt. Any mean leaves such sites out."]}, {"from_charge": "0", "to_charge": "+1", "above_valence_edge_in_hse06_ev": {"mean": 0.31, "standard_deviation": 0.35, "sites": 2}, "below_conduction_edge_in_hse06_ev": {"mean": 3.96, "standard_deviation": 0.35, "sites": 2}, "above_valence_edge_by_site_in_hse06_ev": [0.56, null, 0.06, null, null, null], "notes_on_hse06": ["At 4 of the 6 sites there is no value, as a carrier lay away from the defect, the orbital nearest the gap wasn't the defect's, the changed state wasn't found on it, a calculation failed, or a relaxed state is in doubt. Any mean leaves such sites out."]}, {"from_charge": "0", "to_charge": "−1", "above_valence_edge_in_hse06_ev": {"mean": 3.46, "standard_deviation": 0.16, "sites": 6}, "below_conduction_edge_in_hse06_ev": {"mean": 0.78, "standard_deviation": 0.18, "sites": 6}, "above_valence_edge_by_site_in_hse06_ev": [3.42, 3.37, 3.43, 3.5, 3.28, 3.75]}, {"from_charge": "−1", "to_charge": "0", "above_valence_edge_in_hse06_ev": {"mean": 0.62, "standard_deviation": 0.29, "sites": 6}, "below_conduction_edge_in_hse06_ev": {"mean": 3.63, "standard_deviation": 0.32, "sites": 6}, "above_valence_edge_by_site_in_hse06_ev": [0.09, 0.63, 0.76, 0.58, 0.65, 0.98]}, {"from_charge": "−1", "to_charge": "−2", "above_valence_edge_in_hse06_ev": {"mean": 4.24, "standard_deviation": 0.18, "sites": 2}, "below_conduction_edge_in_hse06_ev": {"mean": 0.03, "standard_deviation": 0.19, "sites": 2}, "above_valence_edge_by_site_in_hse06_ev": [4.37, 4.11, null, null, null, null], "notes_on_hse06": ["At 1 of the 6 sites it lies within the conduction band.", "At 4 of the 6 sites there is no value, as a carrier lay away from the defect, the orbital nearest the gap wasn't the defect's, the changed state wasn't found on it, or a calculation failed. Any mean leaves such sites out."]}, {"from_charge": "−2", "to_charge": "−1", "above_valence_edge_in_hse06_ev": {"mean": 1.51, "standard_deviation": 0.43, "sites": 6}, "below_conduction_edge_in_hse06_ev": {"mean": 2.73, "standard_deviation": 0.44, "sites": 6}, "above_valence_edge_by_site_in_hse06_ev": [1.0, 1.02, 2.07, 1.8, 1.56, 1.6]}], "u_by_charge_in_hse06_ev": {"0": {"mean": -0.2, "sites": 1}, "−1": {"mean": 0.97, "standard_deviation": 0.33, "sites": 6}}, "states_in_hse06": [{"charge": "+1", "sites_by_where_its_carriers_lie": null, "sites_where_it_is_the_lowest_of_the_charges_tried_somewhere_in_the_gap": 4, "sites_where_the_lowest_charge_is_unknown_as_one_has_no_energy": 2, "sites_by_unpaired_electrons": null, "sites_by_element_with_most_spin": null, "sites_with_a_new_bond_between_anions": null, "spin_on_the_added_Mn_where_the_state_has_unpaired_electrons": null, "bonds_of_the_added_Mn": null, "formation_energy_in_r2scan_ev": null}, {"charge": "0", "sites_by_where_its_carriers_lie": {"on or beside the defect": 6}, "sites_where_it_is_the_lowest_of_the_charges_tried_somewhere_in_the_gap": 3, "sites_where_the_lowest_charge_is_unknown_as_one_has_no_energy": 2, "sites_by_unpaired_electrons": {"3": 6}, "sites_by_element_with_most_spin": {"Mn": 6}, "spin_on_the_added_Mn_where_the_state_has_unpaired_electrons": {"mean": 2.84, "standard_deviation": 0.05, "sites": 6}, "bonds_of_the_added_Mn": {"O": {"mean_number": 5.7, "mean_length_angstrom": 1.88}}, "formation_energy_in_r2scan_ev": {"mean": 4.35, "standard_deviation": 0.4, "sites": 6}}, {"charge": "−1", "sites_by_where_its_carriers_lie": {"on or beside the defect": 6}, "sites_where_it_is_the_lowest_of_the_charges_tried_somewhere_in_the_gap": 4, "sites_where_the_lowest_charge_is_unknown_as_one_has_no_energy": 2, "sites_by_unpaired_electrons": {"4": 6}, "sites_by_element_with_most_spin": {"Mn": 6}, "spin_on_the_added_Mn_where_the_state_has_unpaired_electrons": {"mean": 3.7, "standard_deviation": 0.03, "sites": 6}, "bonds_of_the_added_Mn": {"O": {"mean_number": 5.8, "mean_length_angstrom": 2.01}}, "formation_energy_in_r2scan_ev": {"mean": 6.21, "standard_deviation": 0.23, "sites": 6}}, {"charge": "−2", "sites_by_where_its_carriers_lie": {"on or beside the defect": 6}, "sites_where_it_is_the_lowest_of_the_charges_tried_somewhere_in_the_gap": 4, "sites_where_the_lowest_charge_is_unknown_as_one_has_no_energy": 2, "sites_by_unpaired_electrons": {"5": 6}, "sites_by_element_with_most_spin": {"Mn": 6}, "spin_on_the_added_Mn_where_the_state_has_unpaired_electrons": {"mean": 4.54, "standard_deviation": 0.03, "sites": 6}, "bonds_of_the_added_Mn": {"O": {"mean_number": 5.3, "mean_length_angstrom": 2.09}}, "formation_energy_in_r2scan_ev": {"mean": 8.71, "standard_deviation": 0.2, "sites": 6}}], "film": {"cells": 6, "atoms_in_a_cell": {"O": 72, "Ti": 36}, "atoms_of_all_its_cells_by_number_of_bonds_in_r2scan": {"O": {"2": 92, "3": 292, "4": 48}, "Ti": {"4": 3, "5": 57, "6": 137, "7": 19}}, "density_in_r2scan_rvv10_g_per_cm3": 3.85, "static_dielectric_constant_in_r2scan": 33.0, "electronic_dielectric_constant_in_r2scan": 5.6, "gap_in_hse06_ev": 4.24, "gap_in_r2scan_ev": 2.98, "cells_found_to_trap_one_hole_stably_with_nothing_added_in_hse06": "6 of 6", "level_of_that_hole_above_valence_edge_in_hse06_ev": {"mean": 1.12, "standard_deviation": 0.08, "sites": 6}, "cells_found_to_trap_one_electron_stably_with_nothing_added_in_hse06": "6 of 6", "level_of_that_electron_above_valence_edge_in_hse06_ev": {"mean": 3.54, "standard_deviation": 0.08, "sites": 6}}, "run_times": ["a batch of r²SCAN relaxations in our DFT code, 102 runs (108 atoms): 12 to 499 s each on 16 vCPUs (AMD EPYC, Intel Xeon).", "a batch of HSE06 relaxations in our DFT code, 42 runs (108 atoms): 41 to 758 s each on 16 vCPUs (AMD EPYC).", "a batch of HSE06 single points in our DFT code, 6 runs (108 atoms): 249 to 587 s each on 16 vCPUs (AMD EPYC).", "a further HSE06 relaxation in our DFT code, 4 runs (108 atoms): 279 to 745 s each on 16 vCPUs (Intel Xeon).", "a further r²SCAN relaxation in our DFT code, 2 runs (108 atoms): 28 to 70 s each on 16 vCPUs (Intel Xeon)."]}